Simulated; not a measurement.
{"step": "SiCl* → Cl* + Si*", "face": "CoSi(100)", "about": "Part of a network of reactions for the thermal atomic layer deposition of CoSi on itself. The slab was cut from the crystal at rev-vdW-DF2's lattice (a = 4.419 Å), and is 7.5 Å thick, with its lowest 50% of atoms held and Co and Si outermost. In rev-vdW-DF2 it had the lowest surface energy, by only 1 to 3%, of 29 endings of 6 low-index faces that aren't polar, each in its smallest cell, at chemical potentials midway between those of the film's equilibria with its two neighbouring solids. In rev-vdW-DF2's tests of this slab with Cl, CO and an adatom, a finer k-mesh than the energies' moved an energy of adsorption by up to 0.008 eV (0.5%), a wider cell (where the site was the same) by 0.005 eV (0.3%), and more held layers by 0.01 eV (0.7%), where the percentages are of those energies' mean size. The clean slab has no moment in rev-vdW-DF2, but r²SCAN+rVV10 has a magnetic state that is 20 meV an atom lower, which isn't used.", "method": "Plane-wave PAW DFT in our DFT code. rev-vdW-DF2 made the structures and vibrations, from starts that learned potentials proposed, and r²SCAN+rVV10, optB88-vdW and RPBE are single points on those structures. optB88-vdW is close kin to rev-vdW-DF2, so their agreement shows little, and RPBE has no dispersion, so it binds large fragments too weakly. A star marks what is adsorbed. Each fragment is alone in its cell on a clean face, where a film that grows is crowded and rough. Energies are electronic, with no zero-point energy unless they say so. The slab is Co48Si48, with its lowest 48 atoms held, in a cell of 1.17 nm² by 22.5 Å, with a dipole correction. Its k-mesh is 2×2 shifted for structures and 3×3 for energies, which are extrapolated from a Gaussian smearing of 0.2 eV. Each energy had a search for lower electronic states. rev-vdW-DF2's also tested for a magnet, and the other methods have spin only where it found one. Wavenumbers are with the slab held still, so by the reduced mass the stretch of a bond to one of its atoms is too low, by up to about half where that atom is much the lighter. Reactants and products are each at their lowest found, and apart, from runs that aren't among those timed here. Atoms count as bonded within 1.22 times the sum of their covalent radii plus 0.1 Å, and hollows of different stacking aren't told apart.", "search": "The learned potential PET-MAD began 18 scans and 40 guesses with the bonds half made, and refined the lowest, which it also tried at 24 other places. Another learned potential climbed from 32 copies of the lowest tops. DFT tried 2 of the lowest paths, and a lower one may exist. Moves between sites and conformers are taken to be faster than the step. One calculator jumped between all these structures, which is the likely cause of any warning on its trajectory's energy.", "known_errors": ["Against 15 barriers of small molecules on Ru, Rh, Ir and NiAl, derived from measurements (three are those of functionals that match molecular beams, one of them RPBE), the mean absolute error was 0.41 eV (46% of the mean size) in rev-vdW-DF2, 0.50 (55%) in r²SCAN+rVV10, 0.35 (39%) in optB88-vdW and 0.16 (18%) in RPBE. On average rev-vdW-DF2 put the 7 from the gas 0.56 eV (77%) too low, the 5 splittings on the surface 0.29 eV (31%) too low and the 3 recombinations 0.28 eV (22%) too high. In rev-vdW-DF2, 29 differences between them of over 0.2 eV (0.87 on average) were 58% off, and 86% had the right sign. So rev-vdW-DF2 missed our pass mark (0.2 eV and 25%, with differences under 50% off and 85% right in sign). RPBE met it. Trends between faces are barely tested. No measured case had a halogen, a precursor or a large ligand, or was on Mo or a silicide.", "A random 162 steps were searched again on PET-MAD alone, about three times as hard and from another seed. In rev-vdW-DF2 its top was over 0.1 eV lower (about 14% of a typical barrier) in 24, and that much higher in 11. Only 10 of the lower ones were converged saddles that lead to the products, and those were at most 0.5 eV lower.", "As a test of the program alone, VASP made r²SCAN+rVV10 single points on the same structures for 1099 steps of smaller fragments without spin. Its barriers differed from our DFT code's by a mean 0.004 eV (0.6% of their mean size), and by at most 0.03."], "outcome": "The top is a saddle that was converged on DFT's forces, with a negative curvature along its mode. DFT relaxations from its two sides gave the structures before and after it. Those could stop at 0.05 eV/Å, so either may be a shelf and no true minimum.", "top_above_the_reactants_eV": {"rev-vdW-DF2": 0.09, "r²SCAN+rVV10": 0.1, "optB88-vdW": 0.09, "RPBE": 0.09, "range": "0.01 eV, of values near zero (0.01 eV without RPBE)"}, "reaction_energy_eV": {"rev-vdW-DF2": 0.03, "r²SCAN+rVV10": -0.03, "optB88-vdW": 0.04, "RPBE": -0.03, "range": "0.07 eV, of values near zero (0.07 eV without RPBE)", "signs": "too near zero to tell"}, "rates": {"about": "By transition-state theory, at kT/h over the highest in free energy of the top and the two sides, with no tunnelling, diffusion or count of equivalent paths. Where two fragments meet, a constant is per site, and is to be multiplied by both coverages. The adsorbate's atoms vibrate harmonically on a rigid slab, with imaginary modes and those under 50 cm⁻¹ raised to that, which understates the entropy of what is loosely bound.", "°C": [200, 300, 400], "forward": {"rev-vdW-DF2_zero_point_change_to_the_top_eV": -0.01, "rev-vdW-DF2_prefactor_over_the_top_at_300_°C_per_s": "3.6e+12", "log10_rate_constant_per_s": {"rev-vdW-DF2": [11.6, 11.8, 11.9], "r²SCAN+rVV10": [11.5, 11.7, 11.8], "optB88-vdW": [11.7, 11.8, 11.9], "RPBE": [11.7, 11.8, 11.9], "range": [0.2, 0.1, 0.1], "range_without_RPBE": [0.2, 0.1, 0.1]}}, "backward": {"rev-vdW-DF2_zero_point_change_to_the_top_eV": -0.01, "rev-vdW-DF2_prefactor_over_the_top_at_300_°C_per_s": "3.2e+12", "log10_rate_constant_per_s": {"rev-vdW-DF2": [11.9, 12.1, 12.1], "r²SCAN+rVV10": [11.2, 11.4, 11.6], "optB88-vdW": [12.0, 12.1, 12.2], "RPBE": [11.3, 11.5, 11.7], "range": [0.8, 0.7, 0.6], "range_without_RPBE": [0.8, 0.7, 0.6]}}}, "in_rev-vdW-DF2": {"apart": {"SiCl*": "Si to 2 Co and 3 Si; Cl to 1 Co", "Cl*": "Cl to 1 Co and 1 Si", "Si*": "Si to 3 Co and 2 Si"}, "along_the_path": {"before": {"eV_against_the_top_on_the_structures_mesh": -0.1, "parting_Si1–Cl2_Å": 2.46, "bonded": "Si to 2 Co and 3 Si; Cl to 1 Co"}, "top": {"eV_against_the_top_on_the_structures_mesh": 0.0, "parting_Si1–Cl2_Å": 3.07, "bonded": "Si to 2 Co and 3 Si; Cl to 1 Co and 1 Si"}, "after": {"eV_against_the_top_on_the_structures_mesh": -0.06, "parting_Si1–Cl2_Å": 3.52, "bonded": "Si to 2 Co and 2 Si; Cl to 1 Co and 1 Si"}}, "at_the_top": {"bonds_to_the_slab_Å": {"Si1–Co(s)": [2.33, 2.44], "Si1–Si(s)": [2.5, 2.54, 2.92], "Cl2–Co(s)": [2.24], "Cl2–Si(s)": [2.69]}, "bader_charge_e": -0.27, "bader_charges_e": {"Si1": 0.26, "Cl2": -0.53}, "work_function_eV": {"clean": 4.79, "with_it": 5.14}, "d_band_centre_of_the_bonded_atoms_when_clean_eV": -1.15, "largest_move_of_a_slab_atom_Å": 0.17, "wavenumbers_cm-1": "44i 87 105 216 240 267", "structure_Å": "Si1 0.00 0.00 1.27; Cl2 0.51 -2.90 2.14; Co(s) 0.50 -0.92 -0.93; Si(s) -0.54 1.41 -0.76; Si(s) 2.09 0.67 0.09; Si(s) -1.04 -2.41 -0.01; Co(s) -1.92 -0.26 -0.02; Co(s) 1.10 -3.45 0.04"}}, "run_times": ["a search for a fragment's poses with the learned potential PET-MAD (98 atoms): 176 s on 16 vCPUs (AMD EPYC).", "a search for a step's saddles with the learned potential PET-MAD (98 atoms): 569 s on 16 vCPUs (AMD EPYC).", "rev-vdW-DF2 search for a saddle and its ends in our DFT code, with the learned potential PET-MAD choosing the steps (98 atoms): 871 s on 16 vCPUs (AMD EPYC).", "rev-vdW-DF2 relaxation of a slab in our DFT code (96 atoms): 26 s on 16 vCPUs (AMD EPYC).", "rev-vdW-DF2 single point on a slab in our DFT code, with a search for lower electronic states, 3 runs (96 to 98 atoms): 20 to 595 s each on 16 vCPUs (AMD EPYC).", "r²SCAN+rVV10 single point on a slab in our DFT code, with a search for lower electronic states, 2 runs (96 to 98 atoms): 140 to 184 s each on 16 vCPUs (AMD EPYC).", "optB88-vdW single point on a slab in our DFT code, with a search for lower electronic states, 2 runs (96 to 98 atoms): 38 to 70 s each on 16 vCPUs (AMD EPYC).", "RPBE single point on a slab in our DFT code, with a search for lower electronic states, 2 runs (96 to 98 atoms): 33 to 49 s each on 16 vCPUs (AMD EPYC).", "searches for saddles and their ends with a learned potential, and not DFT (98 atoms): 11 s on one shared H100.", "rev-vdW-DF2 force constants of an adsorbate by finite differences in our DFT code (98 atoms): 252 s on 16 vCPUs (AMD EPYC)."]}